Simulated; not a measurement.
{"material": "Cmcm TiSi₂(021) on P2₁/m HfTe₃(001)", "family": "joints between two conductors", "design": {"substrate": "HfTe3", "film": "TiSi2 Cmcm", "fit": 1}, "method": "One abrupt interface between two stoichiometric slabs in vacuum, at 0 K, with the film strained to the substrate. Indices are on the axes of each space group's standard setting. Each crystal was relaxed beforehand in r²SCAN+rVV10 in VASP. The learned potential PET-MAD ranked its faces and endings, and with D3 chose the arrangement, and but for magnetic metals and some other magnets set the film's thinning and inner displacements and each slab's far face, which DFT holds as they are. r²SCAN+rVV10 in our DFT code (PAW, 480 eV, dipole correction) relaxed up to 6 Å on each side of the interface, and the same atoms of each slab alone, for up to three pairs of endings. The values are those of the pair with the highest work of separation less the cost of its two cuts, which is the potential's less what the bare slabs gain in DFT.", "check_against_measurements": {"summary": "The works were compared with published values for 30 pairs. The 6 pairs of solid elements, whose values rest on estimated surface energies, were 0.27 J/m² off (root mean square), but the 24 of a metal on a carbide, nitride or boride, mostly measured as liquid drops and then raised by 28% (the median by which the solid metals' calculated surface energies exceed their liquids' measured surface tensions), were 1.3 J/m² too high on average, and their differences hardly beat predicting none (1.15 against 1.26 J/m²). The work functions of 41 faces, nearly all of elements, were 0.31 eV off, and 0.11 eV too low on average. Works between other compounds, and the distance, are unchecked. About a fifth of the library was added after this comparison: most of its magnets, ordered alloys and semimetals, every crystal of over 24 atoms, and those with Pr, Nd or a noble gas.", "properties": {"work of separation": {"bar": "missed, with an error in a change of 1.18 J/m², against a bar of 0.45 and 1.44 for predicting no change", "least_change_taken_as_resolved": "1.45 J/m²"}, "contact potential": {"bar": "missed, with an error in a change of 0.41 eV, against a bar of 0.30 and 0.82 for predicting no change", "least_change_taken_as_resolved": "0.45 eV"}}}, "warnings": ["Nothing tests how far the two crystals would react in time, or whether this interface could be grown. Other faces, endings or oxygen contents can give very different values."], "substrate": {"formula": "HfTe3", "space_group": "P2_1/m", "lattice_lengths_A": [5.902, 3.93, 10.174], "face": "(001)", "cells_in_the_ending": 1, "outer_planes_before_relaxing": "Te₂, Hf at 1.7 Å, Te at 2.8 Å", "on_the_relaxed_bare_face": "each element's outermost atom lies at a depth of 0.0 Å for Te and 1.7 Å for Hf", "bare_work_function_eV": 5.04}, "film": {"formula": "TiSi2", "space_group": "Cmcm", "lattice_lengths_A": [3.522, 13.501, 3.563], "face": "(021)", "cells_in_the_ending": 1, "outer_planes_before_relaxing": "Si, Si at 0.4 Å, Ti₂ at 1.2 Å, Si at 1.9 Å", "on_the_relaxed_bare_face": "each element's outermost atom lies at a depth of 0.0 Å for Si and 1.0 Å for Ti", "note": "The lattice lengths are the unstrained crystal's, and the bare levels the strained film's.", "bare_work_function_eV": 4.95}, "fit": "5 cells of TiSi₂(021) on 6 of HfTe₃(001), with [1-12] along [010], in 139.2 Å² and 216 atoms; the film is strained by +3.2% and +0.3% in the plane and −0.8% along its normal", "values": {"work_of_separation_J_per_m2": 0.57, "shortest_distance_across_A": 2.62, "contact_potential_eV": -0.1}, "standard_errors": {}, "definitions": {"work_of_separation_J_per_m2": "The energy to part the interface into two relaxed slabs, with the film still strained.", "shortest_distance_across_A": "The shortest distance between an atom of the substrate and one of the film.", "contact_potential_eV": "The film's work function less the substrate's, on the bare faces that join."}, "search": ["the learned potential PET-MAD, with D3's dispersion, relaxed 32 placings, and has a work of separation of 0.78 J/m² for this one", "HfTe₃ ends, before relaxing and in one cell of its face, in Te₂, Hf at 1.7 Å, Te at 2.8 Å", "TiSi₂ ends, before relaxing and in one cell of its face, in Si, Si at 0.4 Å, Ti₂ at 1.2 Å, Si at 1.9 Å"], "other_endings": [], "bonding": "shortest distance across 2.62 Å (Si–Te, the film's atom first); contacts within 1.17 times their covalent radii and 0.7 Å of both atoms' shortest: Si–Te 4.3 per nm² at 2.62–2.91 Å, Ti–Te 2.9 per nm² at 3.12–3.38 Å", "structure": {"cell_A": [[-7.861, 0.0, 0.0], [-3.93, -17.705, 0.0], [0.0, 0.0, 44.8]], "symbols": "Te Te Hf Te Te Hf Te Te Te Te Hf Te Te Hf Te Te Te Te Hf Te Te Hf Te Te Te Te Hf Te Te Hf Te Te Te Te Hf Te Te Hf Te Te Te Te Hf Te Te Hf Te Te Te Te Hf Te Te Hf Te Te Te Te Hf Te Te Hf Te Te Te Te Hf Te Te Hf Te Te Te Te Hf Te Te Hf Te Te Te Te Hf Te Te Hf Te Te Te Te Hf Te Te Hf Te Te Si Si Ti Ti Si Si Si Si Ti Ti Si Si Si Si Ti Ti Si Si Si Si Ti Ti Si Si Si Si Ti Ti Si Si Si Si Ti Ti Si Si Si Si Ti Ti Si Si Si Si Ti Ti Si Si Si Si Ti Ti Si Si Si Si Ti Ti Si Si Si Si Ti Ti Si Si Si Si Ti Ti Si Si Si Si Ti Ti Si Si Si Si Ti Ti Si Si Si Si Ti Ti Si Si Si Si Ti Ti Si Si Si Si Ti Ti Si Si Si Si Ti Ti Si Si Si Si Ti Ti Si Si Si Si Ti Ti Si Si", "substrate_atoms": 96, "positions_from_the_learned_potential_A": [[-6.87, -10.91, 7.11], [-6.88, -8.07, 7.14], [-4.91, -9.5, 8.79], [-4.91, -6.55, 9.94], [-6.88, -9.5, 10.97], [-6.88, -6.55, 12.12], [-4.91, -7.97, 13.77], [-4.91, -11.06, 13.82], [-6.88, -9.48, 17.16], [-6.88, -6.67, 17.22], [-4.91, -8.09, 18.86], [-4.95, -11.06, 20.11], [-6.84, -8.12, 21.06], [-6.93, -11.08, 22.31], [-4.85, -6.56, 23.91], [-4.87, -9.53, 23.82], [-6.87, -5.01, 7.11], [-6.88, -2.17, 7.14], [-4.91, -3.6, 8.79], [-4.91, -0.64, 9.94], [-6.88, -3.6, 10.97], [-6.88, -0.64, 12.12], [-4.91, -2.06, 13.77], [-4.91, -5.15, 13.82], [-6.88, -3.58, 17.16], [-6.88, -0.77, 17.22], [-4.91, -2.19, 18.86], [-4.88, -5.14, 19.94], [-6.87, -2.17, 21.02], [-6.76, -5.12, 22.11], [-4.95, -0.71, 23.78], [-4.9, -3.64, 23.86], [-2.94, -10.91, 7.11], [-2.95, -8.07, 7.14], [-8.84, -9.5, 8.79], [-8.84, -6.55, 9.94], [-2.95, -9.5, 10.97], [-2.95, -6.55, 12.12], [-8.84, -7.97, 13.77], [-8.84, -11.06, 13.82], [-2.95, -9.48, 17.16], [-2.95, -6.67, 17.22], [-8.84, -8.09, 18.86], [-8.85, -11.06, 20.1], [-2.96, -8.09, 21.05], [-2.97, -11.13, 22.25], [-8.75, -6.62, 23.58], [-8.99, -9.58, 23.95], [-2.94, -5.01, 7.11], [-2.95, -2.17, 7.14], [-0.98, -3.6, 8.79], [-0.98, -0.64, 9.94], [-2.95, -3.6, 10.97], [-2.95, -0.64, 12.12], [-0.98, -2.06, 13.77], [-8.84, -5.15, 13.82], [-2.95, -3.58, 17.16], [-2.95, -0.77, 17.22], [-0.98, -2.19, 18.86], [-8.81, -5.13, 20.0], [-2.98, -2.18, 21.02], [-2.98, -5.12, 22.1], [-1.01, -0.72, 23.69], [-0.96, -3.67, 23.59], [-6.87, -16.81, 7.11], [-6.88, -13.97, 7.14], [-4.91, -15.4, 8.79], [-4.91, -12.45, 9.94], [-6.88, -15.41, 10.97], [-6.88, -12.45, 12.12], [-4.91, -13.87, 13.77], [-4.91, -16.96, 13.82], [-6.88, -15.38, 17.16], [-6.88, -12.57, 17.22], [-4.91, -13.99, 18.86], [-4.91, -16.91, 20.03], [-6.88, -13.99, 21.1], [-6.91, -16.89, 22.17], [-4.95, -12.5, 24.07], [-4.86, -15.49, 24.01], [-10.8, -16.81, 7.11], [-10.81, -13.97, 7.14], [-8.84, -15.4, 8.79], [-8.84, -12.45, 9.94], [-10.81, -15.41, 10.97], [-2.95, -12.45, 12.12], [-8.84, -13.87, 13.77], [-8.84, -16.96, 13.82], [-10.81, -15.38, 17.16], [-2.95, -12.57, 17.22], [-8.84, -13.99, 18.86], [-8.85, -16.91, 20.01], [-10.81, -14.0, 21.1], [-10.79, -16.9, 22.18], [-8.91, -12.6, 24.02], [-8.8, -15.55, 24.0], [-9.17, -16.66, 37.69], [-4.74, -17.5, 37.3], [-8.01, -14.53, 36.65], [-11.16, -15.28, 36.42], [-5.84, -15.89, 35.83], [-8.97, -16.62, 35.39], [-11.16, -17.15, 34.62], [-7.08, -14.31, 34.21], [-9.59, -14.9, 33.55], [-4.96, -15.68, 33.28], [-7.46, -16.26, 32.67], [-10.51, -16.98, 32.3], [-4.83, -17.51, 31.48], [-8.66, -14.68, 31.11], [-11.16, -15.27, 30.47], [-6.52, -16.04, 30.21], [-9.03, -16.64, 29.56], [-4.2, -17.34, 29.15], [-7.23, -14.35, 28.41], [-10.23, -15.1, 27.95], [-4.93, -15.68, 27.24], [-8.1, -16.43, 27.07], [-10.65, -17.08, 26.55], [-2.22, -0.19, 26.1], [-4.45, -2.5, 37.69], [-7.89, -3.34, 37.3], [-3.3, -0.37, 36.65], [-6.44, -1.12, 36.42], [-1.13, -1.72, 35.83], [-4.26, -2.45, 35.39], [-6.45, -2.98, 34.62], [-2.36, -0.15, 34.21], [-4.87, -0.74, 33.55], [-8.1, -1.51, 33.28], [-2.74, -2.1, 32.67], [-5.79, -2.81, 32.3], [-7.97, -3.35, 31.48], [-3.93, -0.51, 31.12], [-6.44, -1.1, 30.49], [-1.8, -1.86, 30.24], [-4.31, -2.46, 29.6], [-7.33, -3.15, 29.19], [-2.47, -0.18, 28.42], [-5.53, -0.91, 27.96], [-8.09, -1.52, 27.4], [-3.36, -2.28, 27.18], [-5.96, -2.91, 26.54], [-1.4, -3.7, 26.17], [-3.67, -6.04, 37.69], [-7.1, -6.88, 37.3], [-2.51, -3.91, 36.65], [-5.66, -4.66, 36.42], [-8.2, -5.26, 35.83], [-3.47, -6.0, 35.39], [-5.66, -6.52, 34.62], [-1.58, -3.69, 34.21], [-4.09, -4.28, 33.55], [-7.31, -5.05, 33.28], [-1.95, -5.64, 32.67], [-5.01, -6.36, 32.3], [-7.19, -6.89, 31.48], [-3.16, -4.06, 31.13], [-5.66, -4.65, 30.5], [-8.88, -5.42, 30.26], [-3.54, -6.02, 29.6], [-6.58, -6.73, 29.2], [-1.69, -3.71, 28.49], [-4.75, -4.41, 27.98], [-7.33, -5.02, 27.5], [-2.6, -5.76, 27.23], [-5.25, -6.36, 26.58], [-8.42, -7.02, 26.17], [-2.88, -9.58, 37.69], [-6.31, -10.42, 37.3], [-1.72, -7.45, 36.65], [-4.87, -8.2, 36.42], [-7.42, -8.81, 35.83], [-2.68, -9.54, 35.39], [-4.87, -10.06, 34.62], [-8.65, -7.23, 34.21], [-3.3, -7.82, 33.55], [-6.53, -8.6, 33.28], [-9.03, -9.18, 32.67], [-4.22, -9.9, 32.3], [-6.4, -10.43, 31.48], [-2.38, -7.61, 31.11], [-4.87, -8.21, 30.46], [-8.1, -8.98, 30.22], [-2.75, -9.56, 29.53], [-5.81, -10.29, 29.16], [-8.79, -7.25, 28.47], [-3.96, -7.96, 27.89], [-6.55, -8.55, 27.43], [-9.62, -9.27, 27.07], [-4.41, -9.88, 26.46], [-7.56, -10.66, 26.11], [-9.96, -13.12, 37.69], [-5.53, -13.96, 37.3], [-8.8, -10.99, 36.65], [-4.08, -11.74, 36.42], [-6.63, -12.35, 35.83], [-9.76, -13.08, 35.39], [-4.09, -13.61, 34.62], [-7.87, -10.77, 34.21], [-10.37, -11.36, 33.55], [-5.74, -12.14, 33.28], [-8.24, -12.72, 32.67], [-3.43, -13.44, 32.3], [-5.61, -13.97, 31.48], [-9.45, -11.14, 31.1], [-4.09, -11.73, 30.44], [-7.31, -12.51, 30.21], [-9.83, -13.09, 29.53], [-5.01, -13.82, 29.14], [-8.01, -10.8, 28.4], [-3.15, -11.51, 27.85], [-5.69, -12.14, 27.28], [-8.86, -12.84, 27.04], [-3.5, -13.51, 26.51], [-6.88, -14.26, 26.12]], "relaxed_positions_A": [[-6.87, -10.91, 7.11], [-6.88, -8.07, 7.14], [-4.91, -9.5, 8.79], [-4.91, -6.55, 9.94], [-6.88, -9.5, 10.97], [-6.88, -6.55, 12.12], [-4.91, -7.97, 13.77], [-4.91, -11.06, 13.82], [-6.88, -9.48, 17.16], [-6.88, -6.67, 17.22], [-4.91, -8.09, 18.86], [-4.96, -11.06, 20.06], [-6.84, -8.11, 21.05], [-6.95, -11.08, 22.24], [-4.8, -6.56, 23.94], [-4.88, -9.57, 23.83], [-6.87, -5.01, 7.11], [-6.88, -2.17, 7.14], [-4.91, -3.6, 8.79], [-4.91, -0.64, 9.94], [-6.88, -3.6, 10.97], [-6.88, -0.64, 12.12], [-4.91, -2.06, 13.77], [-4.91, -5.15, 13.82], [-6.88, -3.58, 17.16], [-6.88, -0.77, 17.22], [-4.91, -2.19, 18.86], [-4.87, -5.15, 19.96], [-6.87, -2.18, 21.01], [-6.76, -5.12, 22.11], [-4.96, -0.73, 23.77], [-4.88, -3.64, 23.81], [-2.94, -10.91, 7.11], [-2.95, -8.07, 7.14], [-8.84, -9.5, 8.79], [-8.84, -6.55, 9.94], [-2.95, -9.5, 10.97], [-2.95, -6.55, 12.12], [-8.84, -7.97, 13.77], [-8.84, -11.06, 13.82], [-2.95, -9.48, 17.16], [-2.95, -6.67, 17.22], [-8.84, -8.09, 18.86], [-8.86, -11.05, 20.06], [-2.96, -8.09, 21.04], [-2.99, -11.13, 22.19], [-8.73, -6.63, 23.58], [-9.01, -9.6, 23.92], [-2.94, -5.01, 7.11], [-2.95, -2.17, 7.14], [-0.98, -3.6, 8.79], [-0.98, -0.64, 9.94], [-2.95, -3.6, 10.97], [-2.95, -0.64, 12.12], [-0.98, -2.06, 13.77], [-8.84, -5.15, 13.82], [-2.95, -3.58, 17.16], [-2.95, -0.77, 17.22], [-0.98, -2.19, 18.86], [-8.8, -5.13, 19.99], [-2.96, -2.19, 21.01], [-2.92, -5.12, 22.09], [-1.01, -0.71, 23.72], [-0.92, -3.67, 23.62], [-6.87, -16.81, 7.11], [-6.88, -13.97, 7.14], [-4.91, -15.4, 8.79], [-4.91, -12.45, 9.94], [-6.88, -15.41, 10.97], [-6.88, -12.45, 12.12], [-4.91, -13.87, 13.77], [-4.91, -16.96, 13.82], [-6.88, -15.38, 17.16], [-6.88, -12.57, 17.22], [-4.91, -13.99, 18.86], [-4.93, -16.93, 20.03], [-6.9, -13.99, 21.07], [-6.92, -16.91, 22.17], [-4.98, -12.5, 23.93], [-4.9, -15.49, 23.92], [-10.8, -16.81, 7.11], [-10.81, -13.97, 7.14], [-8.84, -15.4, 8.79], [-8.84, -12.45, 9.94], [-10.81, -15.41, 10.97], [-2.95, -12.45, 12.12], [-8.84, -13.87, 13.77], [-8.84, -16.96, 13.82], [-10.81, -15.38, 17.16], [-2.95, -12.57, 17.22], [-8.84, -13.99, 18.86], [-8.85, -16.92, 20.01], [-10.81, -14.01, 21.07], [-10.8, -16.92, 22.16], [-8.91, -12.59, 23.96], [-8.85, -15.55, 23.98], [-9.12, -16.64, 37.76], [-4.7, -17.48, 37.37], [-7.97, -14.51, 36.72], [-11.11, -15.26, 36.49], [-5.8, -15.86, 35.9], [-8.93, -16.59, 35.46], [-11.12, -17.12, 34.69], [-7.03, -14.29, 34.28], [-9.54, -14.88, 33.62], [-4.91, -15.65, 33.35], [-7.41, -16.23, 32.74], [-10.46, -16.95, 32.37], [-4.78, -17.48, 31.55], [-8.63, -14.65, 31.14], [-11.14, -15.25, 30.53], [-6.49, -16.01, 30.25], [-9.03, -16.63, 29.59], [-4.19, -17.3, 29.21], [-7.18, -14.33, 28.42], [-10.23, -15.04, 27.94], [-4.96, -15.64, 27.29], [-8.1, -16.42, 27.1], [-10.66, -17.05, 26.58], [-2.2, -0.14, 26.12], [-4.41, -2.47, 37.76], [-7.84, -3.31, 37.37], [-3.25, -0.34, 36.72], [-6.4, -1.09, 36.49], [-1.08, -1.7, 35.9], [-4.21, -2.43, 35.46], [-6.4, -2.96, 34.69], [-2.32, -0.12, 34.28], [-4.83, -0.71, 33.62], [-8.05, -1.49, 33.35], [-2.69, -2.07, 32.74], [-5.75, -2.79, 32.37], [-7.93, -3.32, 31.55], [-3.91, -0.48, 31.15], [-6.43, -1.08, 30.54], [-1.78, -1.84, 30.27], [-4.32, -2.45, 29.62], [-7.34, -3.14, 29.24], [-2.45, -0.14, 28.45], [-5.53, -0.89, 27.93], [-8.12, -1.48, 27.44], [-3.37, -2.26, 27.2], [-6.0, -2.89, 26.56], [-1.44, -3.66, 26.19], [-3.62, -6.02, 37.76], [-7.05, -6.85, 37.37], [-2.46, -3.88, 36.72], [-5.61, -4.63, 36.49], [-8.16, -5.24, 35.9], [-3.42, -5.97, 35.46], [-5.61, -6.5, 34.69], [-1.53, -3.66, 34.28], [-4.04, -4.25, 33.62], [-7.27, -5.03, 33.35], [-1.91, -5.61, 32.74], [-4.96, -6.33, 32.37], [-7.14, -6.86, 31.55], [-3.12, -4.03, 31.16], [-5.65, -4.63, 30.53], [-8.85, -5.4, 30.29], [-3.53, -6.0, 29.61], [-6.58, -6.71, 29.25], [-1.69, -3.69, 28.52], [-4.75, -4.4, 27.93], [-7.35, -5.01, 27.53], [-2.58, -5.76, 27.24], [-5.28, -6.38, 26.59], [-8.43, -7.07, 26.2], [-2.84, -9.56, 37.76], [-6.27, -10.39, 37.37], [-1.68, -7.42, 36.72], [-4.83, -8.17, 36.49], [-7.37, -8.78, 35.9], [-2.64, -9.51, 35.46], [-4.83, -10.04, 34.69], [-8.61, -7.2, 34.28], [-3.25, -7.79, 33.62], [-6.48, -8.57, 33.35], [-8.98, -9.15, 32.74], [-4.17, -9.87, 32.37], [-6.35, -10.4, 31.55], [-2.34, -7.59, 31.14], [-4.86, -8.18, 30.5], [-8.07, -8.95, 30.27], [-2.75, -9.55, 29.55], [-5.8, -10.28, 29.23], [-8.78, -7.24, 28.51], [-3.95, -7.95, 27.85], [-6.57, -8.56, 27.5], [-9.6, -9.27, 27.08], [-4.41, -9.88, 26.48], [-7.55, -10.66, 26.19], [-9.91, -13.1, 37.76], [-5.48, -13.94, 37.37], [-8.75, -10.96, 36.72], [-4.04, -11.72, 36.49], [-6.58, -12.32, 35.9], [-9.71, -13.05, 35.46], [-4.04, -13.58, 34.69], [-7.82, -10.74, 34.28], [-10.33, -11.34, 33.62], [-5.7, -12.11, 33.35], [-8.2, -12.69, 32.74], [-3.39, -13.41, 32.37], [-5.57, -13.94, 31.55], [-9.42, -11.12, 31.13], [-4.07, -11.71, 30.5], [-7.28, -12.5, 30.26], [-9.83, -13.08, 29.58], [-4.99, -13.82, 29.21], [-8.0, -10.79, 28.46], [-3.15, -11.5, 27.83], [-5.73, -12.13, 27.38], [-8.85, -12.83, 27.07], [-3.51, -13.49, 26.49], [-6.84, -14.22, 26.13]], "largest_force_eV_per_A": 0.032}, "run_times": ["structure search with the learned potential PET-MAD and D3 (216 atoms): 276 s on 16 vCPUs (AMD EPYC).", "r²SCAN+rVV10 relaxation of a slab in our DFT code, 3 runs (96 to 216 atoms): 170 to 895 s each on 16 vCPUs (AMD EPYC).", "r²SCAN+rVV10 single point of a slab in our DFT code, 3 runs (96 to 216 atoms): 38 to 645 s each on 16 vCPUs (AMD EPYC)."]}